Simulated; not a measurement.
{"series": "Lone atoms going under Cu(111)", "what_changes": "the guest", "about": "These values are gathered from the members' own records, and the series may have further members that aren't given here. A pair of members is compared in the methods that have both. The methods disagree on it if two put it in opposite orders, each by more than any stated margin, and it's otherwise too close to tell if one is within that margin. Signs are counted likewise. A percentage is null where the mean size is within the margin. Agreement between methods doesn't show that they're right.", "quantities": [{"quantity": "the shallow state's energy over that on the face, in eV", "methods_and_checks": ["Plane-wave PAW DFT in VASP 6.6.1, with its usual datasets at 450 eV. rev-vdW-DF2 made the structures, from the proposals of the learned potential PET-MAD. RPBE, BEEF-vdW and r²SCAN+rVV10 are single points on those, with all lengths scaled to each one's own lattice. The face is an ideal one, in a small cell with no other defect, and energies are electronic unless they say otherwise. The shallow zone is the first 2 to 3 Å under the face, and the deep one the next as many. The values are for one atom going under, while any others stay on the face. Our check against measurements, mostly quoted ones, had only lone atoms in pure metals, with no halogen and only two on a lattice site. It added the interstitials' zero-point energies. For the deepest H's energy against the enthalpy of solution in the bulk, in 14 cases (H), rev-vdW-DF2 was off by a mean 0.11 eV (24% of their mean size), and by 21% in the changes between them, which met our mark. The first figure is 42% in RPBE, 52% in BEEF-vdW and 23% in r²SCAN+rVV10. For the face's state against the deepest, beside the enthalpy of segregation, in 15 cases (C, S, Si and H), rev-vdW-DF2 was off by a mean 0.29 eV (23% of their mean size), and by 56% in the changes between them, which missed our mark. The first figure is 25% in RPBE, 25% in BEEF-vdW and 30% in r²SCAN+rVV10. Those on a lattice site were off by 0.70 eV (50%) and 0.75 eV (79%), against measurements that we had marked beforehand as weak. For the barriers against measured ones, most of which are of diffusion in the bulk and were set beside the inner hop's, in 15 cases (C, H, N and O), rev-vdW-DF2 was off by a mean 0.24 eV (18% of their mean size), and by 34% in the changes between them, which missed our mark. The first figure is 17% in RPBE, 19% in BEEF-vdW and 19% in r²SCAN+rVV10."], "members": [{"member": "H", "rev-vdW-DF2": 0.7, "RPBE": 0.67, "BEEF-vdW": 0.69, "r²SCAN+rVV10": 0.78}, {"member": "B", "rev-vdW-DF2": -0.66, "RPBE": -0.71, "BEEF-vdW": -0.73, "r²SCAN+rVV10": -0.55}, {"member": "N", "rev-vdW-DF2": 0.28, "RPBE": 0.39, "BEEF-vdW": 0.31, "r²SCAN+rVV10": 0.34}, {"member": "O", "rev-vdW-DF2": 1.39, "RPBE": 1.45, "BEEF-vdW": 1.31, "r²SCAN+rVV10": 1.51}, {"member": "F", "note": "The top before the deep state has a minimum on its inner side that lies 0.10 eV under that side's state, so the barrier from there is that much higher.", "rev-vdW-DF2": 2.65, "RPBE": 2.67, "BEEF-vdW": 2.44, "r²SCAN+rVV10": 2.94}], "agreement": {"margin": 0.05, "all methods": {"on_each_member's_sign": {"agree": 5, "disagree": 0}, "on_each_pair's_order": {"agree": 10, "disagree": 0}}, "RPBE against rev-vdW-DF2": {"on_each_member's_sign": {"agree": 5, "disagree": 0}, "on_each_pair's_order": {"agree": 10, "disagree": 0}, "mean_difference": 0.022, "mean_absolute_difference_as_percent_of_the_mean_size": 4.8, "mean_absolute_difference_in_changes_between_members_as_percent_of_their_mean_size": 5.3}, "BEEF-vdW against rev-vdW-DF2": {"on_each_member's_sign": {"agree": 5, "disagree": 0}, "on_each_pair's_order": {"agree": 10, "disagree": 0}, "mean_difference": -0.068, "mean_absolute_difference_as_percent_of_the_mean_size": 7.0, "mean_absolute_difference_in_changes_between_members_as_percent_of_their_mean_size": 7.1}, "r²SCAN+rVV10 against rev-vdW-DF2": {"on_each_member's_sign": {"agree": 5, "disagree": 0}, "on_each_pair's_order": {"agree": 10, "disagree": 0}, "mean_difference": 0.132, "mean_absolute_difference_as_percent_of_the_mean_size": 11.6, "mean_absolute_difference_in_changes_between_members_as_percent_of_their_mean_size": 6.5}}}, {"quantity": "the deep state's energy over that on the face, in eV", "methods_and_checks": ["Plane-wave PAW DFT in VASP 6.6.1, with its usual datasets at 450 eV. rev-vdW-DF2 made the structures, from the proposals of the learned potential PET-MAD. RPBE, BEEF-vdW and r²SCAN+rVV10 are single points on those, with all lengths scaled to each one's own lattice. The face is an ideal one, in a small cell with no other defect, and energies are electronic unless they say otherwise. The shallow zone is the first 2 to 3 Å under the face, and the deep one the next as many. The values are for one atom going under, while any others stay on the face. Our check against measurements, mostly quoted ones, had only lone atoms in pure metals, with no halogen and only two on a lattice site. It added the interstitials' zero-point energies. For the deepest H's energy against the enthalpy of solution in the bulk, in 14 cases (H), rev-vdW-DF2 was off by a mean 0.11 eV (24% of their mean size), and by 21% in the changes between them, which met our mark. The first figure is 42% in RPBE, 52% in BEEF-vdW and 23% in r²SCAN+rVV10. For the face's state against the deepest, beside the enthalpy of segregation, in 15 cases (C, S, Si and H), rev-vdW-DF2 was off by a mean 0.29 eV (23% of their mean size), and by 56% in the changes between them, which missed our mark. The first figure is 25% in RPBE, 25% in BEEF-vdW and 30% in r²SCAN+rVV10. Those on a lattice site were off by 0.70 eV (50%) and 0.75 eV (79%), against measurements that we had marked beforehand as weak. For the barriers against measured ones, most of which are of diffusion in the bulk and were set beside the inner hop's, in 15 cases (C, H, N and O), rev-vdW-DF2 was off by a mean 0.24 eV (18% of their mean size), and by 34% in the changes between them, which missed our mark. The first figure is 17% in RPBE, 19% in BEEF-vdW and 19% in r²SCAN+rVV10."], "members": [{"member": "H", "rev-vdW-DF2": 0.71, "RPBE": 0.67, "BEEF-vdW": 0.68, "r²SCAN+rVV10": 0.8}, {"member": "B", "rev-vdW-DF2": -0.36, "RPBE": -0.46, "BEEF-vdW": -0.5, "r²SCAN+rVV10": -0.19}, {"member": "N", "rev-vdW-DF2": 0.55, "RPBE": 0.66, "BEEF-vdW": 0.54, "r²SCAN+rVV10": 0.65}, {"member": "O", "rev-vdW-DF2": 1.68, "RPBE": 1.75, "BEEF-vdW": 1.59, "r²SCAN+rVV10": 1.82}, {"member": "F", "note": "The top before the deep state has a minimum on its inner side that lies 0.10 eV under that side's state, so the barrier from there is that much higher.", "rev-vdW-DF2": 3.04, "RPBE": 3.01, "BEEF-vdW": 2.85, "r²SCAN+rVV10": 3.33}, {"member": "Cl", "note": "The deep state has a whole plane of the film shifted sideways by 0.4 Å, so its energy may depend on the slab's size. The deep state isn't the lowest that was found. A structure with one of the film's atoms moved by over 1.5 Å lies 0.81 eV lower, in rev-vdW-DF2 on the structures' mesh, and such structures weren't sought for themselves. The top before the deep state has a whole plane of the film shifted sideways by 0.3 Å, so its energy may depend on the slab's size.", "rev-vdW-DF2": 4.75, "RPBE": 4.66, "BEEF-vdW": 4.45, "r²SCAN+rVV10": 5.41}], "agreement": {"margin": 0.05, "all methods": {"on_each_member's_sign": {"agree": 6, "disagree": 0}, "on_each_pair's_order": {"agree": 14, "disagree": 0, "too_close_to_tell": 1}}, "RPBE against rev-vdW-DF2": {"on_each_member's_sign": {"agree": 6, "disagree": 0}, "on_each_pair's_order": {"agree": 14, "disagree": 0, "too_close_to_tell": 1}, "mean_difference": -0.0133, "mean_absolute_difference_as_percent_of_the_mean_size": 4.0, "mean_absolute_difference_in_changes_between_members_as_percent_of_their_mean_size": 4.5}, "BEEF-vdW against rev-vdW-DF2": {"on_each_member's_sign": {"agree": 6, "disagree": 0}, "on_each_pair's_order": {"agree": 15, "disagree": 0}, "mean_difference": -0.127, "mean_absolute_difference_as_percent_of_the_mean_size": 6.9, "mean_absolute_difference_in_changes_between_members_as_percent_of_their_mean_size": 5.8}, "r²SCAN+rVV10 against rev-vdW-DF2": {"on_each_member's_sign": {"agree": 6, "disagree": 0}, "on_each_pair's_order": {"agree": 15, "disagree": 0}, "mean_difference": 0.242, "mean_absolute_difference_as_percent_of_the_mean_size": 13.1, "mean_absolute_difference_in_changes_between_members_as_percent_of_their_mean_size": 10.2}}}, {"quantity": "the barrier from the face to the shallow state, in eV", "methods_and_checks": ["Plane-wave PAW DFT in VASP 6.6.1, with its usual datasets at 450 eV. rev-vdW-DF2 made the structures, from the proposals of the learned potential PET-MAD. RPBE, BEEF-vdW and r²SCAN+rVV10 are single points on those, with all lengths scaled to each one's own lattice. The face is an ideal one, in a small cell with no other defect, and energies are electronic unless they say otherwise. The shallow zone is the first 2 to 3 Å under the face, and the deep one the next as many. The values are for one atom going under, while any others stay on the face. Our check against measurements, mostly quoted ones, had only lone atoms in pure metals, with no halogen and only two on a lattice site. It added the interstitials' zero-point energies. For the deepest H's energy against the enthalpy of solution in the bulk, in 14 cases (H), rev-vdW-DF2 was off by a mean 0.11 eV (24% of their mean size), and by 21% in the changes between them, which met our mark. The first figure is 42% in RPBE, 52% in BEEF-vdW and 23% in r²SCAN+rVV10. For the face's state against the deepest, beside the enthalpy of segregation, in 15 cases (C, S, Si and H), rev-vdW-DF2 was off by a mean 0.29 eV (23% of their mean size), and by 56% in the changes between them, which missed our mark. The first figure is 25% in RPBE, 25% in BEEF-vdW and 30% in r²SCAN+rVV10. Those on a lattice site were off by 0.70 eV (50%) and 0.75 eV (79%), against measurements that we had marked beforehand as weak. For the barriers against measured ones, most of which are of diffusion in the bulk and were set beside the inner hop's, in 15 cases (C, H, N and O), rev-vdW-DF2 was off by a mean 0.24 eV (18% of their mean size), and by 34% in the changes between them, which missed our mark. The first figure is 17% in RPBE, 19% in BEEF-vdW and 19% in r²SCAN+rVV10."], "members": [{"member": "H", "rev-vdW-DF2": 0.75, "RPBE": 0.7, "BEEF-vdW": 0.72, "r²SCAN+rVV10": 0.83}, {"member": "B", "rev-vdW-DF2": 0.3, "RPBE": 0.21, "BEEF-vdW": 0.22, "r²SCAN+rVV10": 0.4}, {"member": "N", "rev-vdW-DF2": 0.62, "RPBE": 0.6, "BEEF-vdW": 0.56, "r²SCAN+rVV10": 0.76}, {"member": "O", "rev-vdW-DF2": 1.47, "RPBE": 1.45, "BEEF-vdW": 1.32, "r²SCAN+rVV10": 1.64}, {"member": "F", "note": "The top before the deep state has a minimum on its inner side that lies 0.10 eV under that side's state, so the barrier from there is that much higher.", "rev-vdW-DF2": 2.66, "RPBE": 2.68, "BEEF-vdW": 2.44, "r²SCAN+rVV10": 2.94}], "agreement": {"margin": 0.05, "all methods": {"on_each_member's_sign": {"agree": 5, "disagree": 0}, "on_each_pair's_order": {"agree": 10, "disagree": 0}}, "RPBE against rev-vdW-DF2": {"on_each_member's_sign": {"agree": 5, "disagree": 0}, "on_each_pair's_order": {"agree": 10, "disagree": 0}, "mean_difference": -0.032, "mean_absolute_difference_as_percent_of_the_mean_size": 3.4, "mean_absolute_difference_in_changes_between_members_as_percent_of_their_mean_size": 4.5}, "BEEF-vdW against rev-vdW-DF2": {"on_each_member's_sign": {"agree": 5, "disagree": 0}, "on_each_pair's_order": {"agree": 10, "disagree": 0}, "mean_difference": -0.108, "mean_absolute_difference_as_percent_of_the_mean_size": 9.3, "mean_absolute_difference_in_changes_between_members_as_percent_of_their_mean_size": 8.4}, "r²SCAN+rVV10 against rev-vdW-DF2": {"on_each_member's_sign": {"agree": 5, "disagree": 0}, "on_each_pair's_order": {"agree": 10, "disagree": 0}, "mean_difference": 0.154, "mean_absolute_difference_as_percent_of_the_mean_size": 13.3, "mean_absolute_difference_in_changes_between_members_as_percent_of_their_mean_size": 8.4}}}, {"quantity": "the barrier from the shallow state to the deep state, in eV", "methods_and_checks": ["Plane-wave PAW DFT in VASP 6.6.1, with its usual datasets at 450 eV. rev-vdW-DF2 made the structures, from the proposals of the learned potential PET-MAD. RPBE, BEEF-vdW and r²SCAN+rVV10 are single points on those, with all lengths scaled to each one's own lattice. The face is an ideal one, in a small cell with no other defect, and energies are electronic unless they say otherwise. The shallow zone is the first 2 to 3 Å under the face, and the deep one the next as many. The values are for one atom going under, while any others stay on the face. Our check against measurements, mostly quoted ones, had only lone atoms in pure metals, with no halogen and only two on a lattice site. It added the interstitials' zero-point energies. For the deepest H's energy against the enthalpy of solution in the bulk, in 14 cases (H), rev-vdW-DF2 was off by a mean 0.11 eV (24% of their mean size), and by 21% in the changes between them, which met our mark. The first figure is 42% in RPBE, 52% in BEEF-vdW and 23% in r²SCAN+rVV10. For the face's state against the deepest, beside the enthalpy of segregation, in 15 cases (C, S, Si and H), rev-vdW-DF2 was off by a mean 0.29 eV (23% of their mean size), and by 56% in the changes between them, which missed our mark. The first figure is 25% in RPBE, 25% in BEEF-vdW and 30% in r²SCAN+rVV10. Those on a lattice site were off by 0.70 eV (50%) and 0.75 eV (79%), against measurements that we had marked beforehand as weak. For the barriers against measured ones, most of which are of diffusion in the bulk and were set beside the inner hop's, in 15 cases (C, H, N and O), rev-vdW-DF2 was off by a mean 0.24 eV (18% of their mean size), and by 34% in the changes between them, which missed our mark. The first figure is 17% in RPBE, 19% in BEEF-vdW and 19% in r²SCAN+rVV10."], "members": [{"member": "H", "rev-vdW-DF2": 0.34, "RPBE": 0.33, "BEEF-vdW": 0.3, "r²SCAN+rVV10": 0.4}, {"member": "B", "rev-vdW-DF2": 1.27, "RPBE": 1.17, "BEEF-vdW": 1.15, "r²SCAN+rVV10": 1.41}, {"member": "N", "rev-vdW-DF2": 1.68, "RPBE": 1.55, "BEEF-vdW": 1.53, "r²SCAN+rVV10": 1.9}, {"member": "O", "rev-vdW-DF2": 1.15, "RPBE": 1.05, "BEEF-vdW": 1.04, "r²SCAN+rVV10": 1.32}], "agreement": {"margin": 0.05, "all methods": {"on_each_member's_sign": {"agree": 4, "disagree": 0}, "on_each_pair's_order": {"agree": 6, "disagree": 0}}, "RPBE against rev-vdW-DF2": {"on_each_member's_sign": {"agree": 4, "disagree": 0}, "on_each_pair's_order": {"agree": 6, "disagree": 0}, "mean_difference": -0.085, "mean_absolute_difference_as_percent_of_the_mean_size": 7.7, "mean_absolute_difference_in_changes_between_members_as_percent_of_their_mean_size": 8.7}, "BEEF-vdW against rev-vdW-DF2": {"on_each_member's_sign": {"agree": 4, "disagree": 0}, "on_each_pair's_order": {"agree": 6, "disagree": 0}, "mean_difference": -0.105, "mean_absolute_difference_as_percent_of_the_mean_size": 9.5, "mean_absolute_difference_in_changes_between_members_as_percent_of_their_mean_size": 8.2}, "r²SCAN+rVV10 against rev-vdW-DF2": {"on_each_member's_sign": {"agree": 4, "disagree": 0}, "on_each_pair's_order": {"agree": 6, "disagree": 0}, "mean_difference": 0.148, "mean_absolute_difference_as_percent_of_the_mean_size": 13.3, "mean_absolute_difference_in_changes_between_members_as_percent_of_their_mean_size": 12.3}}}]}